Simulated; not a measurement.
{"material": "amorphous Si₅₂B₄₈ oxynitride with 21% N", "family": "silicate glasses and oxynitrides", "design": {"base": "B", "second": "Si", "second_percent": 52, "third": null, "third_percent": 0, "fourth": null, "fourth_percent": 0, "nitrogen": 21}, "nominal_atomic_percent": {"B": 18.51, "N": 12.9, "O": 48.53, "Si": 20.06}, "method": "One cell of this glass, which learned potentials quenched from the melt and DFT then relaxed. One cell's values scatter about the glass's. Springs kept the hot anions from pairing. So fast a quench leaves more disorder than a real glass has, and the composition may really crystallise or unmix. VASP then calculated the cells in r²SCAN+rVV10 at one k-point, without spin. A learned potential proposes how the ions follow a strain or a field, and directions in which it slides are pinned. That can leave one cell's modulus a fifth too high. The moduli are Voigt's averages, an upper bound. Neighbours are counted within 1.32 times the cation's usual distance to its three nearest anions, and their means are over the cations. The mean bond length averages each kind of bond's median. The formation energy is from the elements' crystals and molecules, with no correction. The electrons' responses are plain r²SCAN's. The spectrum is of independent electrons on a finer mesh, with the empty bands raised by HSE06's shift. Tauc's line is fitted where α is 30,000 to 200,000 per cm, and no gap is given where it ends well below the cells' lowest transitions. The index is at 633 nm, from ε∞ in a finite field, with that spectrum's dispersion.", "check_against_measurements": {"summary": "Against measurements on dense films and bulk glasses of oxides and oxynitrides, this method's mean error, and its root-mean-square error in a change, were: density 1% low and 5% (45 cases); Young's modulus 18% low and 21% (29 cases); index 1% high and 3% (34 cases); dielectric constant κ 3% low and 37% (76 cases); Tauc gap 13% low and 23% (31 cases, and 1 with no value). Over amorphous materials of all sorts, they were 1% high and 2% for 50 bond lengths, and 1% high and 13% for 53 coordination numbers. No formation energy or thermal conductivity was compared.", "properties": {"density": {"bar": "met", "least_change_taken_as_resolved": "12%"}, "Young's modulus": {"bar": "missed, with an error in a change of 21% (23% among films), against a bar of 11% and 64% for predicting no change", "least_change_taken_as_resolved": "26%"}, "refractive index": {"bar": "missed, with an error in a change of 4.1% among films, against a bar of 3.5% and 19% for predicting no change", "least_change_taken_as_resolved": "7%"}, "dielectric constant κ": {"bar": "missed, with an error in a change of 37% (45% among films), against a bar of 15% and 90% for predicting no change", "least_change_taken_as_resolved": "57%"}, "Tauc gap": {"bar": "missed, with an error in a change of 23%, against a bar of 9% and 39% for predicting no change", "least_change_taken_as_resolved": "26%"}, "mean bond length": {"bar": "missed, with an error in a change of 2.7% among films, against a bar of 2% and 22% for predicting no change", "least_change_taken_as_resolved": "4%"}, "mean coordination number": {"bar": "missed, with an error in a change of 13% (15% among films), against a bar of 10% and 69% for predicting no change", "least_change_taken_as_resolved": "17%"}}}, "caution": "Some of these results are doubtful; see the notes after them.", "atoms_in_the_cell": {"B": 17, "N": 13, "O": 48, "Si": 21}, "density_g_per_cm3": 2.139, "youngs_modulus_gpa": 58.957, "mean_coordination": 3.447, "mean_bond_length_angstrom": 1.553, "formation_energy_ev_per_atom": -2.317, "static_dielectric_constant": 4.046, "refractive_index": 1.551, "tauc_gap_ev": 5.746, "bulk_modulus_gpa": 37.579, "shear_modulus_gpa": 23.802, "electronic_dielectric_constant": 2.368, "hse06_gap_between_levels_at_gamma_ev": 5.801, "failures": [], "structure_from_the_learned_potential": {"cubic_cell_side_angstrom": 10.997, "positions_angstrom": {"B": [[6.515, 4.568, 5.749], [2.46, 10.879, 4.699], [0.225, 6.484, 7.457], [6.699, 0.263, 5.379], [8.36, 10.76, 10.526], [7.426, 1.446, 8.85], [5.257, 5.092, 9.444], [6.396, 2.629, 4.258], [5.126, 9.127, 7.908], [1.64, 3.137, 4.607], [3.94, 2.925, 9.884], [7.862, 7.472, 3.959], [6.551, 1.02, 2.358], [9.104, 6.425, 10.597], [0.913, 10.268, 9.968], [4.411, 10.687, 6.187], [9.355, 8.607, 0.238]], "N": [[3.347, 0.517, 5.67], [5.548, 8.152, 6.956], [9.033, 7.723, 10.115], [7.599, 0.547, 9.903], [9.253, 5.267, 0.099], [5.625, 10.326, 5.43], [8.122, 10.861, 5.377], [4.716, 7.9, 4.237], [6.396, 1.705, 5.353], [2.511, 3.279, 9.872], [1.767, 2.981, 6.022], [0.221, 2.726, 8.434], [1.041, 0.543, 10.06]], "O": [[6.393, 5.916, 5.899], [4.841, 5.85, 2.228], [2.492, 1.353, 8.065], [9.138, 9.963, 0.192], [0.492, 8.188, 3.556], [1.418, 10.121, 5.118], [3.208, 5.408, 0.363], [8.558, 9.216, 7.769], [7.618, 0.221, 2.741], [3.206, 1.548, 1.384], [9.429, 1.798, 3.873], [4.558, 7.824, 0.61], [4.919, 3.796, 9.543], [10.084, 10.339, 3.546], [10.87, 5.926, 2.263], [5.717, 0.59, 1.368], [5.124, 5.742, 8.259], [0.573, 5.239, 7.026], [6.334, 2.236, 2.95], [5.41, 8.989, 9.256], [6.303, 1.42, 8.065], [9.187, 7.279, 3.839], [7.366, 8.267, 4.936], [4.411, 1.679, 10.207], [0.44, 3.579, 4.096], [7.489, 6.779, 8.215], [9.952, 3.075, 6.427], [1.317, 6.144, 9.896], [2.623, 2.696, 3.744], [8.428, 2.329, 8.506], [2.586, 0.083, 3.357], [10.23, 9.211, 5.854], [0.675, 1.646, 2.379], [9.836, 8.138, 1.405], [9.776, 3.525, 2.043], [1.204, 7.43, 7.734], [9.871, 0.454, 7.338], [6.378, 4.005, 4.505], [5.673, 5.748, 10.582], [7.049, 6.84, 3.043], [9.927, 6.835, 7.676], [0.767, 4.228, 0.558], [6.677, 3.841, 6.891], [3.081, 8.148, 9.533], [4.37, 10.202, 7.477], [3.886, 10.265, 0.077], [4.348, 2.707, 6.853], [0.728, 8.954, 9.908]], "Si": [[4.333, 0.762, 0.53], [5.457, 6.873, 3.273], [0.085, 9.451, 4.494], [2.27, 1.511, 2.667], [9.157, 10.185, 6.582], [2.967, 1.887, 6.631], [8.769, 7.727, 8.369], [4.565, 6.195, 0.672], [4.261, 8.862, 10.392], [6.133, 6.628, 7.367], [8.816, 0.306, 3.866], [10.38, 4.767, 1.212], [1.598, 7.633, 9.284], [10.358, 7.359, 2.736], [1.94, 4.755, 10.603], [1.517, 1.946, 9.226], [5.932, 2.403, 6.845], [10.572, 2.621, 3.095], [0.431, 3.623, 6.941], [5.785, 8.617, 5.305], [9.793, 2.046, 7.718]]}}, "structure_relaxed_by_dft": {"cubic_cell_side_angstrom": 11.02, "positions_angstrom": {"B": [[6.504, 4.567, 5.788], [2.475, 10.926, 4.683], [0.248, 6.489, 7.457], [6.689, 0.259, 5.379], [8.399, 10.818, 10.548], [7.453, 1.442, 8.919], [5.288, 5.086, 9.488], [6.358, 2.637, 4.276], [5.152, 9.145, 7.937], [1.654, 3.127, 4.626], [3.943, 2.921, 9.886], [7.862, 7.493, 3.952], [6.526, 1.047, 2.357], [9.157, 6.437, 10.591], [0.926, 10.294, 9.989], [4.419, 10.695, 6.206], [9.419, 8.636, 0.195]], "N": [[3.339, 0.491, 5.701], [5.583, 8.166, 6.992], [9.098, 7.742, 10.109], [7.57, 0.595, 10.02], [9.287, 5.29, 0.1], [5.628, 10.336, 5.437], [8.118, 10.894, 5.383], [4.711, 7.913, 4.274], [6.381, 1.703, 5.361], [2.517, 3.278, 9.884], [1.777, 2.965, 6.045], [0.226, 2.722, 8.454], [1.022, 0.549, 10.124]], "O": [[6.414, 5.918, 5.95], [4.812, 5.862, 2.245], [2.47, 1.324, 8.1], [9.221, 9.997, 0.111], [0.481, 8.232, 3.548], [1.365, 10.242, 5.059], [3.228, 5.425, 0.325], [8.578, 9.237, 7.773], [7.601, 0.258, 2.748], [3.191, 1.563, 1.35], [9.453, 1.804, 3.873], [4.594, 7.824, 0.602], [4.925, 3.794, 9.552], [10.049, 10.357, 3.52], [10.903, 5.958, 2.254], [5.695, 0.607, 1.368], [5.16, 5.776, 8.321], [0.571, 5.232, 7.034], [6.295, 2.256, 2.962], [5.433, 9.011, 9.291], [6.368, 1.389, 8.073], [9.186, 7.31, 3.792], [7.381, 8.276, 4.95], [4.404, 1.663, 10.199], [0.447, 3.57, 4.125], [7.54, 6.786, 8.24], [9.972, 3.074, 6.451], [1.316, 6.165, 9.923], [2.636, 2.688, 3.754], [8.463, 2.326, 8.58], [2.665, 0.098, 3.344], [10.244, 9.265, 5.844], [0.684, 1.639, 2.407], [9.888, 8.18, 1.374], [9.824, 3.548, 2.051], [1.246, 7.419, 7.743], [9.866, 0.465, 7.36], [6.336, 4.014, 4.542], [5.712, 5.711, 10.646], [7.025, 6.855, 3.051], [9.979, 6.879, 7.656], [0.785, 4.246, 0.558], [6.678, 3.827, 6.924], [3.102, 8.151, 9.56], [4.387, 10.213, 7.498], [3.883, 10.274, 0.084], [4.357, 2.657, 6.913], [0.751, 8.975, 9.901]], "Si": [[4.325, 0.763, 0.509], [5.429, 6.885, 3.292], [0.053, 9.506, 4.468], [2.288, 1.517, 2.659], [9.16, 10.222, 6.586], [2.962, 1.857, 6.672], [8.817, 7.749, 8.372], [4.584, 6.193, 0.677], [4.278, 8.875, 10.42], [6.169, 6.643, 7.411], [8.804, 0.325, 3.869], [10.416, 4.788, 1.204], [1.617, 7.645, 9.296], [10.38, 7.395, 2.712], [1.95, 4.761, 10.608], [1.507, 1.933, 9.266], [5.947, 2.378, 6.875], [10.6, 2.631, 3.106], [0.437, 3.614, 6.961], [5.798, 8.624, 5.334], [9.807, 2.058, 7.754]]}}, "notes_on_the_results": {"known_limit": "Over the 6 cells of amorphous Si₅₂B₄₈ oxynitride with 21% N, 17 of the 112 B atoms have only two neighbours. The learned potential's fast quench often leaves such atoms, so boron's coordination here, and the properties that depend on it, needn't be a real glass's."}, "run_times": ["melt and quench on the learned potential PET-MAD-S 1.6 (with VASP's single points, to correct its pressure), 6 runs (99 to 101 atoms): 6,004 to 6,254 s each on 4 vCPUs (AMD EPYC).", "r²SCAN+rVV10 relaxation in VASP, 6 runs (99 to 101 atoms): 400 to 600 s each on 16 vCPUs (AMD EPYC).", "r²SCAN response to a field in VASP, 4 runs (99 to 101 atoms): 588 to 1,836 s each on 16 vCPUs (AMD EPYC, Intel Xeon).", "r²SCAN response to a field in VASP (again, by damped steps, as the Born charges had missed their sum rule), 3 runs (101 atoms): 1,194 to 2,516 s each on 16 vCPUs (AMD EPYC).", "r²SCAN+rVV10 force constants in VASP, 4 runs (99 to 101 atoms): 458 to 644 s each on 16 vCPUs (AMD EPYC).", "r²SCAN+rVV10 elastic constants in VASP, 6 runs (99 to 101 atoms): 647 to 1,406 s each on 16 vCPUs (AMD EPYC, Intel Xeon).", "HSE06 levels in VASP, 4 runs (99 to 101 atoms): 114 to 175 s each on 16 vCPUs (AMD EPYC, Intel Xeon).", "r²SCAN optical spectrum in VASP, 4 runs (99 to 101 atoms): 310 to 719 s each on 16 vCPUs (AMD EPYC, Intel Xeon)."]}